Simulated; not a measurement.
{"reaction": "Si(NMe2)3(acac) → Si(NMe2)3 + acac", "what": "Loss of acac from (acetylacetonato)tris(dimethylamino)silane as a radical, in the gas", "ligands": {"NMe2": "dimethylamido", "acac": "acetylacetonato"}, "about": "Each species is calculated as one uncharged molecule in vacuum, in its lowest form found, whatever its form in a real solid, liquid or vapour. Molecules are chosen to fill series, and some have never been made.", "series": ["Loss of acac from M(NMe2)3(acac) as a radical, in the gas", "Loss of X from Si(NMe2)3X as a radical, in the gas", "Loss of acac from Si(acac)Z3 as a radical, in the gas"], "method": {"program": "The DFT code, in Gaussian basis sets, with all electrons and scalar relativity (X2C).", "structures": "Shapes, conformers and spins were searched with the learned potential OrbMol-v2. The lowest few of each spin were then relaxed in PBE0-D3(BJ), which also gave the harmonic vibrations. That used x2c-TZVPPall on C and H, and the energies' basis on other atoms.", "energies": "Single points on those structures, each with a search for lower electronic states, in x2c-TZVPPall (quadruple zeta from K on) with added diffuse functions, and with no counterpoise correction. Open shells are unrestricted, and so is a singlet where that lowers it. Each species has the spin that is lowest in ωB97M-V, which is the main method. ωB97M(2) is a double hybrid.", "CCSD(T)": "On restricted Hartree–Fock orbitals, in x2c-TZVPPall, plus MP2's change on going to x2c-QZVPPall with added diffuse functions. Hf to Hg instead have cc-pwCVTZ-PP and cc-pwCVQZ-PP, with core potentials. The valence is correlated, with any shells just under it, and the rest is frozen. It isn't extrapolated to a complete basis.", "thermal_terms": "An ideal gas at 1 bar, of rigid rotors with PBE0-D3(BJ)'s unscaled harmonic vibrations. The entropy of modes under about 100 cm⁻¹ is damped by Grimme's formula. Only one conformer counts, so entropies and free energies of floppy molecules are rough. All the methods share these terms, and the spin–orbit shift.", "charges_and_bond_orders": "Intrinsic charges and spin populations come from the DFT code's own form of intrinsic atomic orbitals, and bond orders are Wiberg–Mayer indices in similar orbitals.", "spin_orbit_coupling": "Only degenerate radicals' first-order lowering is counted, from their PBE0 orbitals, or for a free atom from the DFT code's built-in PBE atom."}, "check_against_measurements": "This reaction counts as unchecked, as the check had too few cases like it. On 36 measured main-group bond enthalpies (nearly all to H, halogens or alkyls, and none of them to Ga or In), ωB97M-V is off by a mean of 10 kJ/mol (3.1%), and passes the marks that were set beforehand.", "check_of_the_search": "Of 139 random reactions that were searched again, with 2.5 times the effort and other random starts, 0 of 263 species and 2 of 32 saddles came out over 4 kJ/mol lower. The largest fall in a barrier was 41 kJ/mol (13%). The reaction enthalpies moved by a mean of 0.1 kJ/mol (0.04%). That leaves out 1 whose repeat hadn't ended.", "products_less_reactants": {"enthalpy_at_298_K_kJ_per_mol": {"ωB97M-V": 433.5, "PBE0-D3(BJ)": 405.0, "r²SCAN-D4": 395.2, "ωB97M(2)": 429.0, "CCSD(T)": 427.7}, "agreement": "The 5 values agree on its sign. They span 38 kJ/mol, or 9% of ωB97M-V's.", "its_parts_kJ_per_mol": {"ωB97M-V electronic energy": 447.4, "spin–orbit shift": 0.0, "PBE0-D3(BJ) zero-point energy": -15.7, "heating to 298 K": 1.9}, "PBE0-D3(BJ)_entropy_at_298_K_J_per_mol_K": 217, "ωB97M-V_Gibbs_energy_at_1_bar_kJ_per_mol": {"298 K": 369, "500 K": 323, "700 K": 278}, "D3(BJ)_dispersion's_part_of_PBE0's_value_kJ_per_mol": 26.5}, "the_broken_bond_in_PBE0-D3(BJ)": {"ligand": "acac", "binds": "by 1 of its 2 possible donor atoms", "distances_Å": {"Si–O": [1.676, 5.54]}, "sum_of_those_bonds'_orders": 0.66, "relaxed_force_constant_N_per_m": 352, "ligand's_intrinsic_charge_e": -0.52, "ligand's_Bader_charge_e": -0.85, "electronic_energy_to_part_the_unrelaxed_fragments_kJ_per_mol": 473, "their_relaxation_afterwards_kJ_per_mol": {"the rest": -6, "the ligand": -49}}, "ceilings_on_the_rate": {"method": "A rough ceiling, as no path was searched: the equilibrium constant, times the rate at which the two products would rejoin if every collision of hard spheres 5 Å across did so, and at most kT/h. A barrier to rejoining, a change of spin or the need to line up makes the real rate lower, perhaps by powers of ten. It's the forward rate alone, in the high-pressure limit, so a small molecule at a reactor's pressure can be far slower, and a surface far faster. The rates aren't checked against measurements, and an error of 10 kJ/mol changes one 8-fold at 300 °C. The methods share their entropies, whose error can be tenfold too, and isn't in the spread.", "200 °C": {"log10_of_the_rate_per_s": {"ωB97M-V": -26.6, "PBE0-D3(BJ)": -23.5, "r²SCAN-D4": -22.4, "ωB97M(2)": -26.1, "CCSD(T)": -26.0}, "spread_across_methods_in_powers_of_ten": 4.2, "in_ωB97M-V": {"set_by": "the products' parting", "ΔH_kJ_per_mol": 432, "log10_of_the_prefactor_of_exp(−ΔH/RT)_per_s": 21.1}}, "300 °C": {"log10_of_the_rate_per_s": {"ωB97M-V": -18.3, "PBE0-D3(BJ)": -15.7, "r²SCAN-D4": -14.8, "ωB97M(2)": -17.9, "CCSD(T)": -17.7}, "spread_across_methods_in_powers_of_ten": 3.5, "in_ωB97M-V": {"set_by": "the products' parting", "ΔH_kJ_per_mol": 432, "log10_of_the_prefactor_of_exp(−ΔH/RT)_per_s": 21.0}}, "400 °C": {"log10_of_the_rate_per_s": {"ωB97M-V": -12.4, "PBE0-D3(BJ)": -10.2, "r²SCAN-D4": -9.4, "ωB97M(2)": -12.1, "CCSD(T)": -12.0}, "spread_across_methods_in_powers_of_ten": 3.0, "in_ωB97M-V": {"set_by": "the products' parting", "ΔH_kJ_per_mol": 431, "log10_of_the_prefactor_of_exp(−ΔH/RT)_per_s": 21.0}}}, "species": [{"species": "Si(NMe2)3(acac)", "name": "(acetylacetonato)tris(dimethylamino)silane", "formula": "C11H25N3O2Si", "spin": "singlet", "starts_relaxed": {"by the learned potential": 40, "by DFT, until clearly higher": 3}, "in_PBE0-D3(BJ)": {"bonds_to_the_centre": [{"ligand": "NMe2", "count": 3, "distances_Å": {"Si–N": 1.702}, "bond_order": 0.85, "relaxed_force_constant_N_per_m": 448, "ligand's_intrinsic_charge_e": -0.35}, {"ligand": "acac", "count": 1, "binds": "by 1 of its 2 possible donor atoms", "distances_Å": {"Si–O": [1.676, 5.54]}, "sum_of_those_bonds'_orders": 0.66, "relaxed_force_constant_N_per_m": 352, "ligand's_intrinsic_charge_e": -0.52}], "angles_degrees": {"N–Si–N": [108, 113], "N–Si–O": [104, 105, 113]}, "centre's_charge_e": {"intrinsic": 1.56, "Bader": 3.19}, "dipole_moment_D": 4.45, "highest_filled_level_eV": -6.39, "orbital_gap_eV": 5.47, "zero_point_energy_kJ_per_mol": 951.5, "entropy_at_298_K_J_per_mol_K": 666, "strongest_harmonic_infrared_bands_[cm⁻¹,km/mol]": [[1031, 322], [1343, 277], [1648, 673], [2980, 332], [3025, 262]], "atoms_Å": "Si 0.000 0.000 0.000; C 0.747 0.496 2.631; N 1.106 0.348 1.245; C 2.530 0.276 1.023; H 1.155 1.425 3.048; H 1.133 -0.332 3.242; H -0.337 0.520 2.742; H 2.978 -0.583 1.541; H 3.030 1.181 1.390; H 2.749 0.183 -0.040; C -1.708 2.006 0.766; N -1.525 0.610 0.453; C -2.758 -0.121 0.321; H -2.275 2.525 -0.018; H -2.250 2.133 1.712; H -0.742 2.503 0.865; H -2.557 -1.162 0.069; H -3.330 -0.101 1.257; H -3.403 0.302 -0.463; C -0.020 -2.668 0.605; N -0.047 -1.651 -0.416; C -0.354 -2.157 -1.729; H 0.280 -2.238 1.562; H -0.999 -3.149 0.743; H 0.700 -3.455 0.352; H -1.358 -2.603 -1.779; H -0.306 -1.361 -2.472; H 0.363 -2.933 -2.022; C -3.344 1.527 -3.973; C -1.882 1.891 -3.860; O -1.378 2.657 -4.662; C -1.194 1.253 -2.740; C 0.102 1.410 -2.389; C 1.099 2.254 -3.093; O 0.636 0.781 -1.340; H -3.784 2.027 -4.833; H -3.877 1.821 -3.064; H -3.460 0.445 -4.074; H -1.802 0.597 -2.130; H 0.658 2.748 -3.953; H 1.497 2.993 -2.392; H 1.938 1.627 -3.403"}}, {"species": "Si(NMe2)3", "name": "tris(dimethylamido)silicon", "formula": "C6H18N3Si", "spin": "doublet", "⟨S²⟩_in_ωB97M-V": 0.752, "starts_relaxed": {"by the learned potential": 32, "by DFT, until clearly higher": 1}, "in_PBE0-D3(BJ)": {"bonds_to_the_centre": [{"ligand": "NMe2", "count": 3, "distances_Å": {"Si–N": 1.728}, "bond_order": 0.89, "relaxed_force_constant_N_per_m": 370, "ligand's_intrinsic_charge_e": -0.33}], "angles_degrees": {"N–Si–N": [108, 110]}, "centre's_charge_e": {"intrinsic": 1.02, "Bader": 2.32}, "centre's_intrinsic_spin_population": 0.68, "dipole_moment_D": 0.96, "highest_filled_level_eV": -4.45, "orbital_gap_eV": 3.3, "zero_point_energy_kJ_per_mol": 650.1, "entropy_at_298_K_J_per_mol_K": 510, "strongest_harmonic_infrared_bands_[cm⁻¹,km/mol]": [[1016, 439], [1243, 182], [1325, 171], [2982, 630], [3016, 274]], "atoms_Å": "Si 0.000 0.000 0.000; C -2.294 -1.256 -1.024; N -1.234 -1.208 -0.052; C -1.082 -2.426 0.703; H -3.261 -1.434 -0.537; H -2.355 -0.309 -1.560; H -2.146 -2.060 -1.758; H -0.238 -2.343 1.391; H -0.901 -3.293 0.054; H -1.980 -2.638 1.297; C 0.064 0.941 -2.590; N -0.280 1.191 -1.214; C -0.769 2.521 -0.964; H -0.813 1.019 -3.247; H 0.477 -0.064 -2.700; H 0.816 1.653 -2.955; H -0.973 2.652 0.098; H -1.700 2.715 -1.516; H -0.042 3.284 -1.272; C 1.098 1.516 2.009; N -0.021 0.727 1.562; C -1.047 0.552 2.556; H 1.855 1.578 1.225; H 1.572 1.080 2.899; H 0.791 2.539 2.265; H -0.662 0.051 3.454; H -1.862 -0.047 2.151; H -1.459 1.520 2.874"}}, {"species": "acac", "name": "the neutral radical of the acetylacetonato ligand", "formula": "C5H7O2", "smiles": "CC(=O)C=C(C)[O]", "spin": "doublet", "⟨S²⟩_in_ωB97M-V": 0.77}], "run_times": ["search over shapes, conformers and spins, with the learned potential OrbMol-v2, 3 runs (14 to 42 atoms): 49 to 510 s each on 4 vCPUs (AMD EPYC).", "PBE0-D3(BJ) relaxations and vibrations, in the DFT code, 2 runs (28 to 42 atoms): 95 to 621 s each on 16 vCPUs (AMD EPYC).", "single points in four functionals, with PBE0's charges and bond orders, in the DFT code, 2 runs (28 to 42 atoms): 55 to 274 s each on 16 vCPUs (AMD EPYC).", "PBE0-D3(BJ) relaxations and vibrations, in the DFT code (14 atoms): 62 s on 4 vCPUs (AMD EPYC).", "single points in four functionals, with PBE0's charges and bond orders, in the DFT code (14 atoms): 60 s on 4 vCPUs (AMD EPYC).", "CCSD(T) in a triple-zeta basis, and MP2 in a quadruple-zeta one, in the DFT code, 2 runs (28 to 42 atoms): 60 to 171 s each on one H200.", "CCSD(T) in a triple-zeta basis, and MP2 in a quadruple-zeta one, in the DFT code (14 atoms): 330 s on 16 vCPUs (AMD EPYC).", "PBE0-D3(BJ) single points of the two unrelaxed fragments, in the DFT code (28 atoms): 10 s on 16 vCPUs (AMD EPYC)."]}